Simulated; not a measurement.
{"formula": "SrMg3SiN4", "space_group": "I4_1/a", "property": "point defect", "of": {"defect": "Sr on Mg's site", "site": ["Mg", "16f", 0.0264, 0.4044, 0.0621]}, "method": {"name": "HSE06 supercell at one k-point, with the atoms held where r²SCAN left them after a search in PBEsol, and corrected for its size", "program": "VASP 6.6.1, with our DFT code for the band gap and the permittivities, and pydefect 0.10.1 for the correction", "known_error": "This sort of defect wasn't checked systematically, but donors' levels deeper than 0.1 eV were 0.3 eV from measured ones on average, and anion vacancies' 0.5 eV; it binds localised holes less deeply than our study in r²SCAN, by up to 2 eV in the widest gaps."}, "notes": ["An electron that might trap itself beside it wasn't sought.", "The remaining notes are on the crystal's structure and ground state.", "The gap in r²SCAN is typically 20 to 30% too narrow, by our tests."], "caution": "Some of these results are doubtful; see the notes after them.", "values": {"stable_charges": null, "transition_levels": null}, "structure": {"origin_choice": 2, "cell": {"a": 11.519, "c": 13.543}, "sites": [["Sr", "16f", 0.2393, 0.0113, 0.3248], ["Mg", "16f", 0.0032, 0.3898, 0.8204], ["Mg", "16f", 0.0213, 0.4104, 0.5604], ["Mg", "16f", 0.0264, 0.4044, 0.0621], ["Si", "16f", 0.0358, 0.427, 0.3064], ["N", "16f", 0.0436, 0.096, 0.4171], ["N", "16f", 0.0531, 0.0767, 0.2001], ["N", "16f", 0.0804, 0.0749, 0.6856], ["N", "16f", 0.0934, 0.086, 0.9485]], "relaxed_in": "r²SCAN", "starting_structure": "a measured one from the Crystallography Open Database"}, "ground_state": {"method": "r²SCAN", "program": "our DFT code", "energy_above_hull_meV_per_atom": 0, "magnetic_order": "none"}, "notes_on_the_results": {"notes": ["Charges from +2 to −2 were calculated, in a supercell of 72 atoms whose images lie 10.6 Å apart. There, at one mean-value k-point, away from Γ, VASP relaxed 18 defect structures with PBEsol, and then, with r²SCAN, the best at each charge that the defect held. A relaxation stops, often at its first step in the second functional, once it is predicted to gain under 4 meV more in the first or 8 meV in the second, and that gain is counted. One that runs out of steps may have up to 50 meV left. The size correction (after Kumagai and Oba) uses a static permittivity of 16.7 to 17.1 by axis. Of three sites it is on the one that is lowest at a charge of 0, by 0.23 and 0.32 eV in PBEsol. Its other charges were started only there, and on another site its levels may differ.", "VASP then ran HSE06 on four of the defect's structures and on the perfect cell, with the atoms held. Those are the states that were stable in r²SCAN or might become so, and the hybrid hasn't tested any other charge. The valence-band top is the perfect cell's highest level, moved by r²SCAN's step from its k-point to the true top, and the gap of 3.8 eV is HSE06's by our DFT code.", "Its levels in HSE06 aren't settled, since the study in r²SCAN, with self-interaction taken out, traps a hole on it, and the hybrid binds it less than that study does, and by under 0.6 eV if at all, on a structure from that study.", "Counting from the valence-band top, the study from r²SCAN's energies, in the same gap, has (+1/0) at 0.80 eV. That study's energy at a charge of +1 isn't plain r²SCAN's, whose self-interaction tends to spread a carrier. The trapped hole's energy is taken from its orbital, as calculated in the same structure without that carrier.", "These further numbers aren't settled. By HSE06's own states, at +1, 0, −1 and −2, (+1/0) lies 0.47 eV above the valence-band top, and (0/−1) lies 0.00 eV below the conduction-band bottom."]}, "run_times": {"this_property": ["Our DFT code, r²SCAN single point (72 atoms, 16 k-points): 28 s on 4 vCPUs (Intel Xeon 6975P-C).", "Our DFT code, HSE06 single point with band energies (72 atoms, 2×2×2 k-mesh, bands at 2 k-points): 3.5 min on 32 vCPUs (AMD EPYC).", "Our DFT code, r²SCAN single point with band energies (72 atoms, 3×3×3 k-mesh, bands at 4 k-points): 13 s on 16 vCPUs (AMD EPYC).", "Our DFT code, r²SCAN DFPT Γ-point phonons, permittivity and Born charges with their ground state (72 atoms, 16 k-points, further k-points of its own for the field's response): 5.7 min on 16 vCPUs (AMD EPYC).", "pydefect, finite-size charge corrections, 23 runs: 2 to 3 s each on 4 vCPUs (AMD EPYC), summing to 53 s.", "Its runs, timed or not, include those on the perfect crystal, and the semilocal search for the defect's structures."]}}